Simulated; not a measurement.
{"formula": "LiRuO2", "space_group": "Pnnm", "property": "band gap", "method": {"name": "HSE06, without phonons or spin–orbit coupling", "program": "our DFT code", "known_error": "In our tests HSE06 left no gap in two magnets that are measured to have one of about 1 eV or more."}, "notes": ["The calculation keeps the crystal's symmetry, so it could miss a gap that needs orbitals or charges to order, or atoms to pair.", "An atomic sphere holds only a third to three quarters of a 4d or 5d ion's spin.", "The remaining notes are on the crystal's structure and ground state.", "Without a U, r²SCAN can turn an insulating oxide or halide with moments into a metal.", "r²SCAN can give a metal moments that are too large, or that the real one lacks, and can choose the wrong order."], "caution": "The crystal's structure or ground state is in some doubt; see the notes after the results.", "structure": {"cell": {"a": 4.978, "b": 5.083, "c": 2.743}, "sites": [["Li", "2a", 0, 0, 0], ["Ru", "2c", 0, 0.5, 0], ["O", "4g", 0.3297, 0.2516, 0]], "relaxed_in": "r²SCAN", "starting_structure": "a calculated one from the Materials Project"}, "values": {"band_gap_eV": 0.0, "sizes_of_the_largest_moments_within_atomic_spheres_μB": {"Ru": 0.24}}, "ground_state": {"method": "r²SCAN", "program": "our DFT code", "energy_above_hull_meV_per_atom": 93, "band_gap_eV": 0.0, "magnetic_order": "ferromagnetic", "kind_of_order_is_decided_in_this_method": false}, "repeats": [{"of": "relaxation and ground state", "report": ["VASP relaxed LiRuO₂ again in r²SCAN, from our DFT code's structure and magnetic order, with VASP's own PAW files and energies of the elements. Our DFT code's values are in brackets.", "It has space group Pnnm, with a = 4.978 Å (4.978 Å), b = 5.084 Å (5.083 Å), c = 2.746 Å (2.743 Å), and no atom shifted by more than 0.003 Å within the cell.", "Formation energy: −1.428 eV per atom (−1.419).", "Volume: 8.69 Å³ per atom (8.68).", "Gap in HSE06: 0.00 eV (0.00).", "Gap in r²SCAN: 0.00 eV (0.00).", "Net moment: 0.17 μB per formula unit (0.17).", "Largest site moment: 0.10 μB (0.10).", "VASP's own search ended in a state without moments. Started from the ground state's state, it keeps moments of up to 0.10 μB. On the ground state's k-mesh the state with moments is the lower, by 0.2 meV per atom. VASP's values are for the state with moments. VASP keeps the moments only when it's started from the ground state's state, which is then the lower. VASP didn't rank that order against other magnetic orders."], "run_times": {"this_calculation": ["The learned potential PET-OMat, finite-difference Hessian to precondition DFT's relaxation, 5 runs (8 atoms): 8 to 9 s each on 4 vCPUs (Intel Xeon), summing to 42 s.", "Our DFT code, HSE06 single point with band energies (8 atoms, 32 k-points, bands at 3 k-points, spin-polarised): 31 s on 16 vCPUs (AMD EPYC)."]}}, {"of": "a hybrid functional", "report": ["VASP repeated HSE06 on the ground state's structure, at the same band edges, and found no gap. Neither spin has a gap at the Fermi level in HSE06.", "Moments in HSE06: Ru 0.15 (0.10 before) μB, with a net moment of 0.25 μB per formula unit. This run's coarser k-mesh can itself move a metal's moments by about 0.05 μB."], "run_times": {"this_calculation": ["Our DFT code, HSE06 single point with band energies (8 atoms, 32 k-points, bands at 3 k-points, spin-polarised): 31 s on 16 vCPUs (AMD EPYC)."]}}], "notes_on_the_results": {"notes": ["Neither spin has a gap at the Fermi level in HSE06.", "The remaining notes are on the crystal's structure and ground state.", "The magnetic order is undecided, since the lowest states are too close to rank with confidence."]}, "run_times": {"this_property": ["Our DFT code, HSE06 single point with band energies, 2 runs (8 atoms, 250 k-points, bands at 16 k-points, spin-polarised): 2.3 to 4.0 min each on 16 vCPUs (AMD EPYC).", "Our DFT code, PBEsol+U single point, 4 runs (8 atoms, 32 k-points, spin-polarised): 6 to 10 s each on 4 vCPUs, summing to 32 s.", "Our DFT code, PBEsol+U search for the lowest filling of the orbitals (8 atoms, 32 k-points, spin-polarised, light settings): 74 s on 4 vCPUs (AMD EPYC).", "Together these used 1.8 vCPU-hours."]}}